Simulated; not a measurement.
{"formula": "PbScPuO6", "space_group": "P-31c", "property": "relaxed structure and formation energy", "method": {"name": "r²SCAN", "program": "dft", "known_error": "On compounds of Pa to Cm in our tests, with or without rVV10, it missed over 50 measured formation enthalpies by 0.07 to 0.08 eV per atom and 147 volumes by 2.2% on average."}, "notes": ["A learned potential took the relaxation's first steps, and DFT finished it. No distortion of lower symmetry was looked for, except any that an order of spins or orbitals brings, so the crystal may be unstable against one.", "The values with spin–orbit coupling rest on a further run, with no atom moved and the spins started along c. All the others leave it out. With Pa to Cm we haven't tested the coupling's effect on the formation energy against measurement, and it can differ much between functionals and between programs.", "The hull is built from a list of measured and predicted phases of these elements, in the same method. Most of those were relaxed by a learned potential and then loosely by DFT, which in a few left the potential's cell as it was.", "In our tests the cohesive energies of 22 transition metals missed by 0.4 eV per atom on average, and a compound carries its elements' errors in proportion.", "In our tests the cohesive energies of Th to Cm missed by up to 1 eV per atom.", "Without spin–orbit coupling, which lowers free atoms of Tl, Pb, Bi and Po, the cohesive energy is too high.", "The density takes Pu's mass number as 244.", "Our list of phases has no other structure of this formula, so none was compared.", "A partly filled 5f shell has several states in r²SCAN, and a calculation can end in one that is up to 0.1 eV per atom above the lowest, with another gap and another ranking of the magnetic orders.", "The moments on plutonium are the spins alone, without the orbital moment, which opposes the spin and is usually as large or larger. The real moments on plutonium, and their order, may be quite different, or they may vanish.", "Plutonium has no stable isotope, so this crystal is radioactive.", "Its gap is called direct or indirect in the zone of the magnetic cell, which is twice as large as the crystal's primitive cell and folds its bands. r²SCAN puts the filled 5f levels of plutonium too high and the empty ones too low, so the real gap may be much wider than r²SCAN's, as it was by 1.5 to 2 eV in our tests of three dioxides.", "With spin–orbit coupling a gap in r²SCAN is usually too narrow, so it needn't be nearer the real one than the gap without.", "r²SCAN can choose the wrong magnetic order, or give one to a crystal that really has none."], "caution": "Some of these results are doubtful; see the notes after them.", "structure": {"cell": {"a": 5.531, "c": 10.352}, "sites": [["Pb", "2b", 0, 0, 0], ["Sc", "2c", "1/3", "2/3", 0.25], ["Pu", "2d", "2/3", "1/3", 0.25], ["O", "12i", 0.0151, 0.3773, 0.6458]], "relaxed_in": "r²SCAN", "before_relaxation": {"source": "a calculated one from the Alexandria database", "space_group": "P-31c", "cell": {"a": 5.574, "c": 10.506}, "sites": [["Pb", "2b", 0, 0, 0], ["Sc", "2c", "1/3", "2/3", 0.25], ["Pu", "2d", "2/3", "1/3", 0.25], ["O", "12i", 0.0149, 0.3772, 0.6463]]}}, "values": {"formation_energy_eV_per_atom": -2.519, "energy_above_hull_meV_per_atom": 69, "cohesive_energy_eV_per_atom": 5.53, "band_gap_eV": 1.46, "gap_is_direct": true, "least_direct_gap_eV": 1.46, "density_g_per_cm3": 7.17, "volume_Å3_per_atom": 15.24, "magnetic_order": "antiferromagnetic", "kind_of_order_is_decided_in_this_method": true, "net_moment_μB_per_formula_unit": 0.0, "formation_energy_with_spin_orbit_eV_per_atom": -2.552, "band_gap_with_spin_orbit_eV": 1.15, "dimensions_of_bonding": 3, "is_polar": false, "nearest_neighbours_Å": {"Pu–O": 2.0, "Sc–O": 2.11, "Pb–O": 2.54}, "neighbours": {"Pb": "6 O at 2.54 Å [PbO₆ octahedron]", "Sc": "6 O at 2.11 Å [ScO₆ octahedron, angles 76 to 96°]", "Pu": "6 O at 2.00 Å [PuO₆ octahedron, angles 81 to 94°]", "O": "1 Pu at 2.00 Å, 1 Sc at 2.11 Å and 1 Pb at 2.54 Å"}, "shortest_distances_of_other_pairs_Å": {"Sc–Pu": 3.19}, "lowest_mixture_of_other_formulas": [{"formula": "PbO2", "space_group": "P4_2/mnm", "share_of_atoms": 0.333, "formation_energy_eV_per_atom": -0.964, "structure_is_from": "the Materials Project"}, {"formula": "PuO2", "space_group": "Fm-3m", "share_of_atoms": 0.333, "formation_energy_eV_per_atom": -3.581, "structure_is_from": "the Materials Project"}, {"formula": "Sc2O3", "space_group": "Ia-3", "share_of_atoms": 0.278, "formation_energy_eV_per_atom": -3.857, "structure_is_from": "the Materials Project"}, {"formula": "O2", "space_group": "C2/m", "share_of_atoms": 0.056, "formation_energy_eV_per_atom": -0.028, "structure_is_from": "the Materials Project"}], "energy_above_that_mixture_meV_per_atom": 69}, "notes_on_the_results": {"notes": ["The lowest orders that were compared lie within 1 meV per magnetic atom of each other, so in this method the crystal would order only below about 10 K, if at all, unless other pairs of spins couple more strongly.", "Through its 6 O, Pb shares corners with 6 Sc and 6 Pu. Through its 6 O, Sc shares edges with 3 Pu, and corners with 6 Pb. Through its 6 O, Pu shares edges with 3 Sc, and corners with 6 Pb.", "The formation energy is relative to fcc Pb, hcp Sc (ferromagnetic in r²SCAN, unlike the real metal; the moments lower that metal by about 40 meV per Sc atom), distorted δ-Pu (not its usual form, antiferromagnetic in r²SCAN, unlike the real metal) and O₂ molecules.", "Its band edges weren't searched for again with spin–orbit coupling, so its gap with that may be too wide."]}, "run_times": {"relaxation_and_ground_state": ["The learned potential PET-OMat, first guess at the structure, which DFT may not use (18 atoms): 7 s on 4 vCPUs (Intel Xeon).", "r²SCAN single point, 4 runs (18 atoms): from 10 s (32 k-points, light settings) to 27 s (32 k-points, spin-polarised, light settings) on 4 vCPUs (AMD EPYC), summing to 83 s.", "r²SCAN single point, 13 runs (spin-polarised): from 20 s (36 atoms, 16 k-points, light settings) to 2.1 min (36 atoms, 96 k-points) on 16 vCPUs, summing to 7.6 min.", "r²SCAN relaxation (18 atoms, 48 k-points, spin-polarised, 4 steps): 30 s on 16 vCPUs (AMD EPYC).", "r²SCAN single point with band energies, 4 runs (36 atoms, spin-polarised): from 34 s (12 k-points, bands at 12 k-points) to 2.8 min (96 k-points, bands at 55 k-points) on 16 vCPUs, summing to 6.8 min.", "r²SCAN+SOC single point with band energies (36 atoms, 12 k-points, bands at 12 k-points): 5.4 min on 16 vCPUs (AMD EPYC).", "Together these used 5.5 vCPU-hours."]}}